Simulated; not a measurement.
{"formula": "BaGa4Se7", "space_group": "Pc", "property": "relaxed structure and ground state", "method": {"name": "rVV10", "program": "VASP 6.6.1", "in_general": "The crystal is relaxed with density functional theory in VASP, a plane-wave PAW code, using rVV10, a nonlocal van der Waals functional, with spin. DFT starts from a learned potential's guess (PET-MAD or PET-OMat) where that lies near the starting structure, and from the starting structure too where the guess goes far. A few collinear magnetic orders are tried wherever a moment survives, and the relaxation keeps the starting symmetry unless such an order lowers it. All this is at 0 K, for perfectly ordered crystals, without zero-point energy, spin–orbit coupling or a Hubbard U. VASP gives the energies, forces and stresses, and our own optimiser moves the atoms and the cell, with the stress corrected for the finite cutoff."}, "values": {"volume_Å3_per_atom": 27.48, "density_g_per_cm3": 4.88, "formation_energy_eV_per_atom": -0.846, "band_gap_eV": 1.25, "least_direct_gap_eV": 1.25, "magnetic_order": "none"}, "structure": {"cell": {"a": 7.775, "b": 6.637, "c": 14.932, "beta": 121.15}, "sites": [["Ba", "2a", 0, 0.1528, 0], ["Ga", "2a", 0.074, 0.3411, 0.3222], ["Ga", "2a", 0.3287, 0.1371, 0.8226], ["Ga", "2a", 0.5584, 0.3308, 0.3063], ["Ga", "2a", 0.5706, 0.4923, 0.0492], ["Se", "2a", 0.2402, 0.3942, 0.509], ["Se", "2a", 0.2337, 0.4848, 0.7367], ["Se", "2a", 0.4605, 0.0075, 0.2186], ["Se", "2a", 0.5721, 0.1346, 0.0105], ["Se", "2a", 0.7515, 0.4644, 0.7465], ["Se", "2a", 0.7877, 0.3436, 0.495], ["Se", "2a", 0.9942, 0.0088, 0.7717]], "relaxed_in": "rVV10", "starting_structure": "a measured one from the Crystallography Open Database", "before_relaxation": {"space_group": "Pc", "cell": {"a": 7.625, "b": 6.511, "c": 14.702, "beta": 121.24}, "sites": [["Ba", "2a", 0, 0.1465, 0], ["Ga", "2a", 0.0712, 0.3417, 0.3184], ["Ga", "2a", 0.3265, 0.1368, 0.8212], ["Ga", "2a", 0.5567, 0.3341, 0.3055], ["Ga", "2a", 0.5639, 0.4928, 0.0464], ["Se", "2a", 0.2354, 0.3901, 0.5042], ["Se", "2a", 0.2345, 0.4822, 0.7367], ["Se", "2a", 0.4666, 0.008, 0.2231], ["Se", "2a", 0.558, 0.1367, 0.0075], ["Se", "2a", 0.747, 0.4693, 0.7423], ["Se", "2a", 0.7815, 0.3494, 0.4932], ["Se", "2a", 0.9936, 0.0052, 0.7657]]}}, "measured": ["Measured at 93 K: a = 7.625 Å, b = 6.511 Å, c = 14.702 Å and β = 121.24° (Yao et al., Inorganic Chemistry, 2010; COD 4316718). The relaxed volume is 5.7% larger. In the measured cell, the relaxed fractional coordinates put every atom within 0.09 Å of its measured place."], "notes_on_the_results": {"notes": ["Relaxed BaGa₄Se₇: space group Pc, 24 atoms in the primitive cell, 27.48 Å³ per atom, 4.88 g/cm³", "Neighbours: Ba has 12 Se at 3.41 to 4.37 Å [BaSe₁₂ anticuboctahedron; 1 more Se at 5.20 Å]. Ga1, Ga2, Ga3 and Ga4 have 4 Se at 2.42 to 2.56 Å [GaSe₄ tetrahedron, angles 98 to 127°]. Se1 and Se7 have 2 Ga at 2.42 to 2.45 Å (100 to 101° apart) and 2 Ba (1 at 3.50 to 3.52 and 1 at 4.05 to 4.22 Å). Se2 and Se5 have 3 Ga at 2.48 to 2.56 Å and 1 Ba at 3.84 to 3.86 Å. Se3 and Se4 have 2 Ga at 2.42 to 2.45 Å (97 to 100° apart) and 1 Ba at 3.41 to 3.51 Å. Se6 has 2 Ga at 2.43 and 2.47 Å (100° apart) and 2 Ba at 3.67 and 3.71 Å. The shortest Ga–Ga distance is 3.65 Å.", "Formation energy: −0.846 eV per atom, from bcc Ba (space group Im-3m), α-Ga (space group Cmce) and trigonal Se (space group P3_121).", "Magnetism: no moments survive from a start with parallel spins.", "Band gap (rVV10): 1.25 eV, direct, at Γ."]}, "run_times": {"this_calculation": ["The learned potential PET-MAD, first guess at the structure, which DFT may not use (24 atoms): 13 s on 4 vCPUs (AMD EPYC).", "VASP, rVV10 single point, 2 runs (24 atoms): 2.4 min (8 k-points, spin-polarised, light settings) and 3.2 min (36 k-points) on 32 vCPUs (AMD EPYC).", "The learned potential PET-OMat, finite-difference Hessian to precondition DFT's relaxation (24 atoms): 12 s on 4 vCPUs (AMD EPYC).", "VASP, rVV10 relaxation (24 atoms, 8 k-points, 4 steps): 6.9 min on 32 vCPUs (AMD EPYC).", "VASP, rVV10 single point with band energies (24 atoms, 18 k-points, bands at 49 k-points): 3.9 min on 32 vCPUs (AMD EPYC).", "Together these used 8.8 vCPU-hours."]}}